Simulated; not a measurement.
{"formula": "CuScO2", "space_group": "P6_3/mmc", "property": "point defect", "of": {"defect": "interstitial Sc"}, "method": {"name": "HSE06 supercell at one k-point, with the atoms held where r²SCAN left them after a search in PBEsol, and corrected for its size", "program": "VASP 6.6.1, with our DFT code for the band gap and the permittivities, and pydefect 0.10.1 for the correction", "known_error": "This sort of defect wasn't checked systematically, but donors' levels deeper than 0.1 eV were 0.3 eV from measured ones on average, and anion vacancies' 0.5 eV."}, "notes": ["Charges from +3 to −3 were calculated, in a supercell of 72 atoms whose images lie 9.6 Å apart. There, at one mean-value k-point, away from Γ, VASP relaxed 19 defect structures with PBEsol, and then, with r²SCAN, the best at each charge that the defect held. A relaxation stops, often at its first step in the second functional, once it is predicted to gain under 4 meV more in the first or 8 meV in the second, and that gain is counted. One that runs out of steps may have up to 50 meV left. The size correction (after Kumagai and Oba) uses a static permittivity of 8.0 to 14.7 by axis.", "Where Sc has a partly filled d or f shell, its levels are less sure, since its structures and spins are r²SCAN's, and a hybrid too can misplace such a shell.", "Each charge's spin was chosen in PBEsol, at a k-point that splits degenerate levels, so a higher one may be the true one. Only its likeliest places were calculated, so a lower one may have been missed. Only the nearest neighbours are listed, so longer bonds may be left out.", "The remaining notes are on the crystal's structure and ground state.", "r²SCAN binds monovalent Cu in oxides too weakly against divalent Cu and the metal, by about 0.1 eV for each Cu atom in our test against measurement. So it makes Cu₂O unstable against CuO and Cu, though the real one is stable.", "r²SCAN puts Cu's and Ag's filled d levels too high, so such a compound's gap is typically 0.8 to 1.5 eV too narrow, and can close."], "caution": "Some of these results are doubtful; see the notes after them.", "values": {"host_band_gap_eV": 3.67, "stable_charges": [3, 2, 1, -1, -3], "further_charges_may_be_stable": true, "transition_levels": [{"charges": "+3/+2", "above_valence_band_eV": 2.07, "below_conduction_band_eV": 1.59}, {"charges": "+2/+1", "above_valence_band_eV": 2.19, "below_conduction_band_eV": 1.48}, {"charges": "+1/-1", "above_valence_band_eV": 2.6, "below_conduction_band_eV": 1.07}, {"charges": "-1/-3", "above_valence_band_eV": 2.97, "below_conduction_band_eV": 0.7}]}, "structure": {"cell": {"a": 3.216, "c": 11.351}, "sites": [["Cu", "2c", "1/3", "2/3", 0.25], ["Sc", "2a", 0, 0, 0], ["O", "4f", "1/3", "2/3", 0.0895]], "relaxed_in": "r²SCAN", "starting_structure": "a measured one from the Crystallography Open Database"}, "ground_state": {"method": "r²SCAN", "program": "our DFT code", "energy_above_hull_meV_per_atom": 12, "magnetic_order": "none"}, "notes_on_the_results": {"notes": ["VASP then ran HSE06 on seven of the defect's structures and on the perfect cell, with the atoms held. Those are the states that were stable in r²SCAN or might become so, and the hybrid hasn't tested any other charge. The valence-band top is the perfect cell's highest level, moved by r²SCAN's step from its k-point to the true top, and the gap of 3.7 eV is HSE06's by our DFT code.", "As the Fermi level rises through the gap, the defect's charge goes from +3 to +2, then +1, then −1, then −3. (+3/+2) lies 2.07 eV above the valence-band top and 1.59 eV below the conduction-band bottom. (+2/+1) lies 2.19 eV above the valence-band top and 1.48 eV below the conduction-band bottom. (+1/−1) lies 2.60 eV above the valence-band top and 1.07 eV below the conduction-band bottom. It takes more than one electron at once, but there the charge 0 lies 0.10 eV higher, so near that a negative U isn't shown. (−1/−3) lies 2.97 eV above the valence-band top and 0.70 eV below the conduction-band bottom. It takes more than one electron at once, but there the charge −2 lies 0.08 eV higher, so near that a negative U isn't shown.", "Counting from the valence-band top, the study from r²SCAN's energies, in the same gap, has (+3/+2) at 1.93 eV; (+2/+1) at 2.00 eV; (+1/−1) at 2.43 eV; (−1/−3) at 2.88 eV.", "At a charge of +3, it has 4 O at 2.05 to 2.20 Å, and one Cu atom has moved 1.0 Å away from it. At a charge of +2, with one unpaired electron and 50% of the atoms' spin on three Cu, it has 4 O at 2.05 to 2.19 Å, and one Cu atom has moved 0.9 Å away from it. At a charge of +1, it has 4 O at 2.05 to 2.18 Å, and 3 Cu atoms have moved 0.7 to 0.9 Å away from it. At a charge of −1, it has 4 O at 2.17 to 2.21 Å and 3 Cu at 2.47 to 2.64 Å, and one Cu atom has moved 1.2 Å away from it. At a charge of −3, it has 6 O at 2.24 to 2.29 Å, and 3 Cu atoms have moved 0.9 Å away from it.", "The charge +2 is stable by only 0.06 eV, which is within this method's error, so it may not be stable at all. HSE06 often makes so wide a gap too narrow, by a few tenths of an eV or, in the widest, by over 2 eV, so levels may lie further from one edge or both than is given, and one just inside the true gap may be missed."]}, "run_times": {"this_property": ["Our DFT code, r²SCAN single point (8 atoms, 98 k-points): 5 s on 4 vCPUs (AMD EPYC).", "Our DFT code, HSE06 single point with band energies (8 atoms, 98 k-points, bands at 4 k-points): 30 s on 16 vCPUs (AMD EPYC).", "Our DFT code, r²SCAN single point with band energies (8 atoms, 243 k-points, bands at 4 k-points): 5 s on 4 vCPUs (AMD EPYC).", "Our DFT code, r²SCAN DFPT Γ-point phonons, permittivity and Born charges with their ground state (8 atoms, 243 k-points, further k-points of its own for the field's response): 18 s on 16 vCPUs (AMD EPYC).", "pydefect, finite-size charge corrections, 28 runs: 2 to 4 s each on 4 vCPUs, summing to 67 s.", "Its runs, timed or not, include those on the perfect crystal, and the semilocal search for the defect's structures."]}}